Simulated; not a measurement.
{"formula": "La2NiMnO6", "space_group": "P2_1/c", "property": "magnetic ordering temperature, exchange couplings and magnons", "method": {"name": "r²SCAN linear response, with a classical Monte Carlo", "program": "The DFT code and UppASD 6.0.2"}, "notes": ["The spins are turned slightly, with all the electrons free to relax, and the energy is mapped on E = −Σ J e·e over pairs of unit vectors, so a positive J favours parallel spins.", "The magnons are from linear spin-wave theory without anisotropy.", "The response leaves out the U with which the crystal was relaxed.", "The Curie–Weiss temperature is much rougher than an ordering temperature, and can have the wrong sign where couplings compete.", "A coupling's neighbours are the number of such pairs that an atom of its first site has, on average.", "The remaining notes are on the crystal's structure and ground state.", "In our tests on oxides, the gap in r²SCAN with a U missed measured ones by 0.5 eV on average, and was about as often too wide as too narrow.", "r²SCAN+U can choose the wrong magnetic order, or give one to a crystal that really has none."], "values": {"curie_temperature_K": 192, "mean_field_temperature_K": 315, "curie_weiss_temperature_K": 282, "model_keeps_the_order": true, "magnon_bandwidth_meV": 170, "spin_wave_stiffness_meV_Å2": 82, "exchange_stiffness_pJ_per_m": 1.4, "mean_spins_with_what_they_induce_μB": {"Ni": 1.83, "Mn": 3.17}, "chief_couplings": [{"pair": "Ni–Mn", "distance_Å": 3.88, "neighbours": 6, "J_meV": 16.4}, {"pair": "Ni–Ni", "distance_Å": 5.48, "neighbours": 8, "J_meV": -0.5}, {"pair": "Ni–Ni", "distance_Å": 5.48, "neighbours": 2, "J_meV": 0.0}, {"pair": "Ni–Ni", "distance_Å": 7.74, "neighbours": 2, "J_meV": -3.6}, {"pair": "Ni–Ni", "distance_Å": 7.77, "neighbours": 4, "J_meV": -4.1}, {"pair": "Mn–Mn", "distance_Å": 5.48, "neighbours": 2, "J_meV": -0.9}, {"pair": "Mn–Mn", "distance_Å": 5.48, "neighbours": 8, "J_meV": -0.6}]}, "measured": ["The measured magnetic order is ferromagnetic, at 10 K, by SQUID magnetometry, on a single crystal (Iliev et al., arXiv:0905.0202, 2009).", "The measured Curie temperature is about 288 K, by SQUID magnetometry, on a single crystal (Iliev et al., arXiv:0905.0202, 2009).", "A real order can be non-collinear, or repeat over a longer distance than any of the few arrangements that are calculated.", "Measured on La2NiMnO6 (double perovskite): Curie-Weiss temperature 274 K (ceramic, Curie-Weiss fit).", "Measured on LaMn0.5Ni0.5O3 (alloy, orthorhombic, Pnma): Curie-Weiss temperature 300 K."], "structure": {"cell": {"a": 5.51, "b": 5.472, "c": 9.492, "beta": 125.33}, "sites": [["La", "4e", 0.2546, 0.0223, 0.7498], ["Ni", "2a", 0, 0, 0], ["Mn", "2d", 0.5, 0, 0.5], ["O", "4e", 0.1911, 0.0081, 0.2585], ["O", "4e", 0.2708, 0.7181, 0.036], ["O", "4e", 0.3199, 0.2324, 0.0362]], "relaxed_in": "r²SCAN+U (U = 2.4 eV on Ni and 1.7 eV on Mn)", "starting_structure": "a calculated one from the Materials Project"}, "ground_state": {"method": "r²SCAN+U", "program": "dft", "energy_above_hull_meV_per_atom": 0, "magnetic_order": "ferromagnetic"}, "notes_on_the_results": {"notes": ["In this calculation it is an insulator.", "All of one atom's couplings add up to: Ni +70.1, Mn +91.5 meV. The model fades them out between 7 and 14 Å, and each sum is of the faded ones, though the chief couplings are given whole.", "In the model this order is stable against every small turn, so no spiral, canting or other order lies lower.", "The response is on a k-mesh of 90 points, with a smearing of 0.05 eV.", "With the same couplings, quantum spins that all had one S would have mean-field and Curie–Weiss temperatures (S + 1)/S times as large as these classical ones. But the model's moments differ in size, and if the real spins do too, no such factor holds.", "For Cr, Mn, Fe and Ni, r²SCAN's couplings are usually too strong (judging by Alaei et al., arXiv:2504.15764). Classical spins order too low, which partly hides that in the temperature."]}, "run_times": {"this_property": ["r²SCAN single point (20 atoms, 72 k-points, spin-polarised, light settings): 8 s on 16 vCPUs (AMD EPYC).", "r²SCAN single point with exchange couplings (20 atoms, 90 k-points, spin-polarised): 3.4 min on 16 vCPUs (Intel Xeon).", "UppASD, classical Heisenberg Monte Carlo temperature scan with the model's ground state and spin waves (4 spins and 388 couplings per cell, supercells of some thousands of spins): 1.8 min on 2 vCPUs (AMD EPYC).", "Together these used 60 vCPU-minutes."]}}